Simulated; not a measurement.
{"fragment": "SiH3N(CH3)2", "formula": "SiC2H9N", "covered_by": "PF3*, 3 in the cell, or 3.1 a nm²", "face": "CsCl-type RuSi(110)", "about": "Part of a network of reactions for the thermal atomic layer deposition of RuSi on itself. The slab was cut from the crystal at rev-vdW-DF2's lattice (a = 2.931 Å), and is 6.3 Å thick, with its lowest 50% of atoms held and Ru and Si outermost. In rev-vdW-DF2 it had the lowest surface energy of 8 endings of 5 low-index faces that aren't polar, each in its smallest cell, at chemical potentials midway between those of the film's equilibria with its two neighbouring solids. In rev-vdW-DF2's tests of this slab with Cl, CO and an adatom, a finer k-mesh than the energies' moved an energy of adsorption by up to 0.03 eV (1.5%), a wider cell (where the site was the same) by 0.02 eV (1.1%), and more held layers by 0.04 eV (2.2%), where the percentages are of those energies' mean size. The film is taken to be this form of the crystal, though it may grow in another, or be amorphous.", "method": "Plane-wave PAW DFT in our DFT code. rev-vdW-DF2 made the structures and vibrations, from starts that learned potentials proposed, and r²SCAN+rVV10, optB88-vdW and RPBE are single points on those structures. optB88-vdW is close kin to rev-vdW-DF2, so their agreement shows little. RPBE has no dispersion, so it binds large fragments too weakly, to the slab and to each other. A star marks what is adsorbed. Energies are electronic, with no zero-point energy unless they say so. PET-MAD ran with D3 dispersion. The slab is Ru32Si32, with its lowest 32 atoms held, in a cell of 0.97 nm² by 27.5 Å, with a dipole correction. Its k-mesh is 2×2 shifted for structures and 3×3 for energies, which are extrapolated from a Gaussian smearing of 0.2 eV. Each energy had a search for lower electronic states. rev-vdW-DF2's also tested for a magnet, and the other methods have spin only where it found one. In a bond or a structure the slab's atoms are marked (s) and the layer's (l), and z is from the slab's highest atom under the layer alone. Atoms count as bonded within 1.22 times the sum of their covalent radii plus 0.1 Å, and hollows of different stacking aren't told apart. Wavenumbers are with the slab held still, so by the reduced mass the stretch of a bond to one of its atoms is too low, by up to about half where that atom is much the lighter. The layer is held still too, so the stretch of a heavy atom's bond to one of its light atoms can be several times too low. The layer's copies are spectators, and whatever the equation names is added to them. Every structure has that same count, which stay whole on the slab but are arranged anew, and its energy is taken against the layer alone, as its own search arranged it, which needn't be the lowest way. What is added can squeeze the spectators into the rest of a small cell, which can cost more than on a wide face at this coverage. Only a metal atom that is added, bare or in a complex, may bond to spectators, and not if one of its ligands is their like. Any other bond to one counts as another species, and so as another step. Whether such a layer would form, or last at a process's temperature, isn't tested here.", "the_layer_alone_in_rev-vdW-DF2": {"copies_by_their_bonds": {"P to 1 Ru": 3}}, "known_errors": ["Against 9 binding energies of H, O and small molecules on Ru, Rh and Ir, derived from measurements, the mean absolute error was 0.33 eV (29% of the mean size) in rev-vdW-DF2, 0.49 (43%) in r²SCAN+rVV10, 0.33 (29%) in optB88-vdW and 0.29 (25%) in RPBE. In rev-vdW-DF2, all of them were too strong. RPBE's error is mostly that of NH₃ and two alkanes, which it binds too weakly or not at all. In rev-vdW-DF2, 7 differences between them of over 0.2 eV (0.61 on average) were 25% off, and 100% had the right sign. So rev-vdW-DF2 missed our pass mark (0.2 eV and 25%, with differences under 50% off and 85% right in sign). Trends between faces are barely tested. No measured case had a halogen, a precursor or a large ligand, or was on Mo or a compound.", "That check is of clean faces. Among spectators only two values were checked, water's binding among O on Ru and CO's barrier to burning among O on Rh (with 0.44 of a layer, against the measured 0.5), and the mean absolute error was 0.18 eV (20% of the mean size) in rev-vdW-DF2, 0.33 (37%) in r²SCAN+rVV10, 0.18 (21%) in optB88-vdW and 0.27 (30%) in RPBE. These are too few for a pass.", "A lower arrangement may exist. A fragment that is no step's reactant has seldom had such a start.", "Of 161 random states and tops on covered faces, a search twice as long from another seed found one lower by over 0.1 eV for 29 (18%), by 1.12 eV at most, and only a higher one for 25. It found one for 1 of the 2 that had none.", "In 14 random cases with no spin in the narrower cells, VASP's r²SCAN+rVV10 gave the saddles' heights over their two ends within 0.008 eV of this program's on average (1.0% of their mean size), and 0.04 eV at worst."], "search": "The learned potential PET-MAD relaxed 56 starts, and then 32 changes to the lowest. The starts brought the free molecule down onto the layer or into a hole in it, or took its poses from the clean face, so a lower form may lie behind a barrier. Some were set aside, as it broke up (5 starts). Another learned potential relaxed the lowest again. DFT relaxed 6 of the proposed structures.", "reaction": "SiH3N(CH3)2(g) → SiH3N(CH3)2*", "its_energy_eV": {"covered": {"rev-vdW-DF2": -1.55, "r²SCAN+rVV10": -1.72, "optB88-vdW": -1.48, "RPBE": -0.17, "range": "1.55 eV, 126% of their mean size (0.24 eV without RPBE)", "signs": "agree"}, "clean": {"rev-vdW-DF2": -2.11, "r²SCAN+rVV10": -2.32, "optB88-vdW": -1.94, "RPBE": -0.89}}, "rise_from_the_clean_face_eV": {"rev-vdW-DF2": 0.56, "r²SCAN+rVV10": 0.6, "optB88-vdW": 0.47, "RPBE": 0.72, "range": "0.25 eV, 43% of their mean size (0.13 eV without RPBE)", "signs": "agree"}, "entrance": "PET-MAD pressed the molecule through the layer onto the slab and lifted it off in several ways, and DFT relaxed only the highest point of the lowest one or two, with the height of its centre held and springs that keep its bonds from stretching far, which can raise it. A point whose layer then moved by over 0.8 Å is passed over, so the easiest way in may be lower. It lay 2.3 Å from the slab, and at -0.48 eV against the free molecule in rev-vdW-DF2. So no clear barrier over the gas was seen, but the potential may hide one further in.", "in_rev-vdW-DF2": {"bonded": "Si to 2 Ru; H to 1 Ru (×2)", "bonded_on_the_clean_face": "N to 1 Si; Si to 2 Ru and 1 Si; H to 1 Ru (×2)", "bonds_to_the_slab_Å": {"Si10–Ru(s)": [2.41, 2.55], "H11–Ru(s)": [1.68], "H13–Ru(s)": [1.71]}, "own_bonds_Å": {"C1–N5": 1.47, "N5–C6": 1.46, "N5–Si10": 1.74, "Si10–H11": 1.81, "Si10–H12": 1.5, "Si10–H13": 1.72}, "bader_charge_e": 0.16, "bader_charges_e": {"C1": 0.33, "N5": -1.42, "C6": 0.34, "Si10": 2.25}, "work_function_eV": {"the_layer_alone": 5.3, "with_it": 4.75}, "wavenumbers_cm-1": "77 92 101 147 181 187 226 243 288 353 381 424 454 658 686 809 851 951 1044 1078 1123 1130 1158 1241 1395 1419 1420 1431 1446 1465 1632 1750 2119 2868 2875 2964 2967 3020 3037", "to_the_nearest_spectators_Å": ["H9–F(l) 2.46", "C1–F(l) 3.00", "H13–P(l) 3.06"], "structure_Å": "C1 0.00 0.00 4.25; H2 -0.29 -1.00 3.90; H3 0.82 -0.11 4.98; H4 -0.86 0.44 4.77; N5 0.38 0.85 3.12; C6 0.68 2.22 3.55; H7 -0.19 2.64 4.08; H8 1.55 2.27 4.23; H9 0.89 2.85 2.68; Si10 1.40 0.06 1.94; H11 2.44 1.50 1.59; H12 2.42 -0.74 2.68; H13 0.35 -1.26 1.62; Ru(s) 2.09 1.24 -0.04; Ru(s) 0.41 -1.12 -0.09; F(l) 1.71 5.15 2.90; F(l) -2.76 0.09 3.06; P(l) -1.39 -3.71 2.19"}, "doubts": ["Some of these results are doubtful; see the notes after them."], "notes_on_the_results": {"doubts": ["On PET-MAD 52 of 112 starts of SiH3N(CH3)2* on the clean face broke up, so it may split as it lands. Its state is only the lowest that stayed whole."]}, "run_times": ["a search for a fragment's layers with the learned potential PET-MAD (96 atoms): 1,677 s on 16 vCPUs (AMD EPYC).", "anneals by molecular dynamics, and relaxations with a learned potential, and not DFT (76 atoms): 158 s on one shared H100.", "relaxations with a learned potential, and not DFT, 2 runs (76 to 89 atoms): 2 s each on one shared H100.", "rev-vdW-DF2 relaxation of a slab in our DFT code, 11 runs (76 to 89 atoms): 56 to 560 s each on 16 vCPUs (AMD EPYC, Intel Xeon).", "rev-vdW-DF2 single point on a slab in our DFT code, with a search for lower electronic states, 8 runs (76 to 89 atoms): 26 to 528 s each on 16 vCPUs (AMD EPYC, Intel Xeon).", "a search for a fragment's poses with the learned potential PET-MAD (77 atoms): 728 s on 16 vCPUs (AMD EPYC).", "a search for a fragment's poses among spectators with the learned potential PET-MAD (89 atoms): 1,158 s on 16 vCPUs (Intel Xeon).", "r²SCAN+rVV10 single point on a slab in our DFT code, with a search for lower electronic states, 4 runs (76 to 89 atoms): 113 to 335 s each on 16 vCPUs (AMD EPYC, Intel Xeon).", "optB88-vdW single point on a slab in our DFT code, with a search for lower electronic states, 4 runs (76 to 89 atoms): 46 to 96 s each on 16 vCPUs (Intel Xeon).", "RPBE single point on a slab in our DFT code, with a search for lower electronic states, 4 runs (76 to 89 atoms): 27 to 144 s each on 16 vCPUs (AMD EPYC, Intel Xeon).", "rev-vdW-DF2 force constants of an adsorbate by finite differences in our DFT code, 3 runs (89 atoms): 399 to 629 s each on 16 vCPUs (Intel Xeon).", "rev-vdW-DF2 relaxation with a molecule's height held in our DFT code, with the learned potential PET-MAD choosing the steps (89 atoms): 52 s on 16 vCPUs (AMD EPYC)."]}